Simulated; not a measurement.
{"formula": "ZrHg3", "space_group": "Pm-3m", "property": "plasma frequency and Fermi velocity", "method": {"name": "r²SCAN", "program": "The DFT code and BoltzTraP2 26.3.1", "known_error": "In our tests on 28 metals, its plasma frequencies missed the measured ones by 13% in the median and were mostly too high, most of all in the magnets Fe and FeSn, at 1.7 and 2.6 times the measured."}, "notes": ["BoltzTraP2 interpolated the bands from 570 irreducible k-points. The sums over the Fermi surface are at 300 K, without spin–orbit coupling. The plasma frequency is Drude's, unscreened. All electrons are taken to have one mean free path λ, which isn't calculated. Correlations that make electrons heavier are left out."], "caution": "The crystal's structure or ground state is in some doubt; see the notes after the results.", "structure": {"cell": {"a": 4.409}, "sites": [["Zr", "1a", 0, 0, 0], ["Hg", "3c", 0, 0.5, 0.5]], "relaxed_in": "r²SCAN", "starting_structure": "a measured one from the Crystallography Open Database"}, "values": {"plasma_frequency_eV": 4.68, "rms_fermi_velocity_1e5_m_per_s": 4.67, "resistivity_times_mean_free_path_1e-16_ohm_m2": 11.7}, "ground_state": {"method": "r²SCAN", "program": "dft", "energy_above_hull_meV_per_atom": 6, "magnetic_order": "none"}, "notes_on_the_results": {"notes": ["On their own k-mesh, these sums have 0.82 states per eV and atom at the Fermi level.", "The remaining notes are on the crystal's structure and ground state.", "Learned potentials relaxed some other structures of this formula and put them higher, and DFT didn't calculate them, so one may still be lower."]}, "run_times": {"this_property": ["r²SCAN single point with band energies, 7 runs (4 atoms, 500 k-points): from 5 s (bands at 44 k-points) to 21 s (bands at 570 k-points) on 4 vCPUs (AMD EPYC), summing to 75 s.", "BoltzTraP2, band interpolation and Boltzmann transport, 4 runs (4 atoms, 5 bands): from 11 s (44 irreducible k-points) to 14 s (231 irreducible k-points) on 4 vCPUs (Intel Xeon), summing to 51 s.", "Together these used 8.4 vCPU-minutes."]}}